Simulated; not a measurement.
{"formula": "Pb2MnO4", "space_group": "P-42_1c", "property": "relaxed structure and ground state", "method": {"name": "vdW-DF3-opt2", "program": "VASP 6.6.1", "in_general": "The crystal is relaxed with density functional theory in VASP, a plane-wave PAW code, using vdW-DF3-opt2, a nonlocal van der Waals functional, with spin. DFT starts from a learned potential's guess (PET-MAD or PET-OMat) where that lies near the starting structure, and from the starting structure too where the guess goes far. A few collinear magnetic orders are tried wherever a moment survives, and the relaxation keeps the starting symmetry unless such an order lowers it. All this is at 0 K, for perfectly ordered crystals, without zero-point energy, spin–orbit coupling or a Hubbard U. VASP gives the energies, forces and stresses, and our own optimiser moves the atoms and the cell, with the stress corrected for the finite cutoff.", "caveats": ["Spin–orbit coupling, which is left out, may narrow or close this gap. In our tests on 186 insulators with lead, pooled over methods from PBE and r²SCAN to hybrids and G₀W₀, it took 0.3 eV off the gap in the median, and up to 1.4.", "This functional's exchange is a GGA's, which makes a magnetic insulator's gap far too narrow, or closes it. In our test rev-vdW-DF2 gave NiCl₂ 1.0 eV, where HSE06 gave 4.2."]}, "notes": ["This functional's exchange is a GGA's, which makes a magnetic insulator's gap far too narrow, or closes it. In our test rev-vdW-DF2 gave NiCl₂ 1.0 eV, where HSE06 gave 4.2."], "structure": {"cell": {"a": 12.825, "c": 5.152}, "sites": [["Pb", "8e", 0.0077, 0.331, 0.2073], ["Pb", "8e", 0.0802, 0.1219, 0.7584], ["Mn", "8e", 0.1937, 0.7712, 0.7597], ["O", "8e", 0.0587, 0.7714, 0.8972], ["O", "8e", 0.0868, 0.1834, 0.3398], ["O", "8e", 0.1421, 0.7216, 0.4333], ["O", "8e", 0.1761, 0.2585, 0.929]], "relaxed_in": "vdW-DF3-opt2", "starting_structure": "a measured one from the Crystallography Open Database", "before_relaxation": {"space_group": "P-42_1c", "cell": {"a": 12.773, "c": 5.142}, "sites": [["Pb", "8e", 0.007, 0.3308, 0.2039], ["Pb", "8e", 0.0776, 0.1221, 0.7563], ["Mn", "8e", 0.1959, 0.7719, 0.7633], ["O", "8e", 0.055, 0.772, 0.928], ["O", "8e", 0.082, 0.186, 0.38], ["O", "8e", 0.138, 0.713, 0.445], ["O", "8e", 0.165, 0.251, 0.945]]}}, "values": {"volume_Å3_per_atom": 15.13, "density_g_per_cm3": 8.36, "formation_energy_eV_per_atom": -1.545, "band_gap_eV": 1.39, "least_direct_gap_eV": 1.41, "magnetic_order": "antiferromagnetic", "net_spin_moment_μB_per_formula_unit": 0.0, "largest_atomic_spin_moment_μB": 2.32}, "measured": ["Measured at an unlisted temperature: a = 12.773 Å and c = 5.142 Å (Teichert and Müller-Buschbaum, Zeitschrift für anorganische und allgemeine Chemie, 1991; COD 2002499). The relaxed volume is 1.0% larger. In the measured cell, the relaxed fractional coordinates put every atom within 0.22 Å of its measured place. One Pb atom's 3 nearest O in the measured crystal lie at a mean of 2.22 Å, and in the relaxed one the same atoms lie at a mean of 2.32 Å. One Mn atom's 6 nearest O in the measured crystal lie at a mean of 1.97 Å, and in the relaxed one the same atoms lie at a mean of 1.91 Å. Either the calculation or the measurement may be at fault, since published coordinates are often much less sure than the cell."], "notes_on_the_results": {"notes": ["Relaxed Pb₂MnO₄: space group P-42_1c, 56 atoms in the primitive cell, 15.13 Å³ per atom, 8.36 g/cm³", "Neighbours: Pb1 has 4 O (3 at 2.24 to 2.35 and 1 at 2.75 Å) [PbO₄, all to one side, with angles of 61 to 143°; 2 more O at 3.21 to 3.28 Å]. Pb2 has 5 O (3 at 2.30 to 2.36 and 2 at 2.73 to 2.74 Å) [2 more O at 3.03 to 3.10 Å]. Mn has 6 O at 1.87 to 1.94 Å [MnO₆ octahedron, angles 80 to 101°]. O1 has 1 Mn at 1.87 Å and 3 Pb (1 at 2.24, 1 at 2.36 and 1 at 2.73 Å). O2 has 1 Mn at 1.90 Å and 2 Pb at 2.25 and 2.30 Å. O3 and O4 have 2 Mn at 1.91 to 1.94 Å (99 to 100° apart) and 2 Pb (1 at 2.31 to 2.35 and 1 at 2.74 to 2.75 Å). The shortest Mn–Mn distance is 2.93 Å, Pb–Mn 3.26 Å and Pb–Pb 3.63 Å.", "DFT ends in this structure both from the starting structure and from a learned potential's guess.", "Formation energy: −1.545 eV per atom, from fcc Pb (space group Fm-3m), antiferromagnetic fcc Mn (space group Fm-3m, not its usual form) and O₂ molecules.", "Magnetism: antiferromagnetic, with no net moment. Spins are opposed in all of the Mn–Mn pairs at 2.93 Å. The spins form alternating (001) layers, 2.6 Å apart. The moments within atomic spheres, whose radii are about 0.4 of each atom's shortest bond and so grow with it, are Mn ±2.32, O1 ±0.03 μB. A doubled cell would be over our limit of 80 atoms, so spins that are one cell apart were parallel in every start.", "This is the lowest state found from five collinear starts. On the structure relaxed from parallel spins, rougher runs with fewer k-points give the states these energies in meV per Mn, by the share of Mn–Mn pairs that are opposed: this order (all at 2.93 Å and all at 5.98 Å), −15.1; all at 2.93 Å and none at 5.98 Å, −10.9; none at 2.93 Å and all at 5.98 Å, −6.7; parallel, 0. With each relaxed and with the full k-points, this state lies 16.3 meV per Mn below parallel spins. The list leaves out the state without moments, which lies at +1306.", "Band gap (vdW-DF3-opt2): 1.39 eV, indirect, from a point near k = (0.33, 0, 0) to a point near k = (0.01, 0.01, 0.39). The least direct gap is 1.41 eV, at a point near k = (0, 0, 0.37). Spin–orbit coupling, which is left out, may narrow or close this gap. In our tests on 186 insulators with lead, pooled over methods from PBE and r²SCAN to hybrids and G₀W₀, it took 0.3 eV off the gap in the median, and up to 1.4. Here k is in the reciprocal axes of the conventional cell."]}, "run_times": {"this_calculation": ["The learned potential PET-OMat, first guess at the structure, which DFT may not use (56 atoms): 12 s on 4 vCPUs (AMD EPYC).", "VASP, vdW-DF3-opt2 single point, 9 runs (56 atoms): from 5.7 min (6 k-points, light settings) to 28 min (24 k-points, spin-polarised) on 32 vCPUs, summing to 1.9 h.", "The learned potential PET-OMat, finite-difference Hessian to precondition DFT's relaxation, 3 runs (56 atoms): 15 to 22 s each on 4 vCPUs (AMD EPYC), summing to 55 s.", "VASP, vdW-DF3-opt2 relaxation, 3 runs (56 atoms, spin-polarised): from 46 min (6 k-points, 4 steps) to 2.9 h (12 k-points, 4 steps) on 32 vCPUs (Intel Xeon), summing to 4.8 h.", "VASP, vdW-DF3-opt2 single point with band energies (56 atoms, 24 k-points, bands at 122 k-points, spin-polarised): 4.7 h on 32 vCPUs (AMD EPYC).", "Together these used 363 vCPU-hours."]}}